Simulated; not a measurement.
{"formula": "CsYZnSe3", "space_group": "Cmcm", "property": "relaxed structure and ground state", "method": {"name": "r²SCAN", "program": "ABINIT 10.8.3", "in_general": "The crystal is relaxed with density functional theory in ABINIT, a plane-wave PAW code, using r²SCAN, a meta-GGA functional, with spin. DFT starts from a learned potential's guess (PET-MAD or PET-OMat) where that lies near the starting structure, and from the starting structure too where the guess goes far. A few collinear magnetic orders are tried wherever a moment survives, and the relaxation keeps the starting symmetry unless such an order lowers it. All this is at 0 K, for perfectly ordered crystals, without zero-point energy, spin–orbit coupling, a Hubbard U or long-range dispersion forces. ABINIT's PAW files are the JTH set, which was made with PBE."}, "values": {"volume_Å3_per_atom": 30.62, "density_g_per_cm3": 4.74, "formation_energy_eV_per_atom": -1.665, "band_gap_eV": 2.64, "least_direct_gap_eV": 2.64, "magnetic_order": "none"}, "structure": {"cell": {"a": 4.159, "b": 16.092, "c": 10.981}, "sites": [["Cs", "4c", 0, 0.2579, 0.25], ["Y", "4a", 0, 0, 0], ["Zn", "4c", 0, 0.5388, 0.25], ["Se", "4c", 0, 0.9461, 0.25], ["Se", "8f", 0, 0.3838, 0.56]], "relaxed_in": "r²SCAN", "starting_structure": "a measured one from the Crystallography Open Database", "before_relaxation": {"space_group": "Cmcm", "cell": {"a": 4.141, "b": 15.814, "c": 10.928}, "sites": [["Cs", "4c", 0, 0.259, 0.25], ["Y", "4a", 0, 0, 0], ["Zn", "4c", 0, 0.5406, 0.25], ["Se", "4c", 0, 0.9456, 0.25], ["Se", "8f", 0, 0.3813, 0.5578]]}}, "measured": ["Measured at 153 K: a = 4.141 Å, b = 15.814 Å and c = 10.928 Å (Mitchell et al., Inorganic Chemistry, 2002; COD 4317677). The relaxed volume is 2.7% larger. In the measured cell, the relaxed fractional coordinates put every atom within 0.05 Å of its measured place."], "notes_on_the_results": {"notes": ["Relaxed CsYZnSe₃: space group Cmcm, 12 atoms in the primitive cell, 30.62 Å³ per atom, 4.74 g/cm³", "Neighbours: Cs has 8 Se (2 at 3.67, 4 at 3.73 and 2 at 3.96 Å). Y has 6 Se (4 at 2.87 and 2 at 2.88 Å) [YSe₆ octahedron]. Zn has 4 Se (2 at 2.43 and 2 at 2.56 Å) [ZnSe₄ tetrahedron, angles 107 to 118°]. Se1 has 2 Zn at 2.56 Å (109° apart), 2 Y at 2.88 Å and 2 Cs at 3.67 Å. Se2 has 1 Zn at 2.43 Å, 2 Y at 2.87 Å and 3 Cs (2 at 3.73 and 1 at 3.96 Å). The shortest Y–Zn distance is 3.50 Å.", "Formation energy: −1.665 eV per atom, from bcc Cs (space group Im-3m), hcp Y (space group P6_3/mmc, ferromagnetic in r²SCAN, unlike the real metal; the moments lower it by about 40 meV per atom), hcp Zn (space group P6_3/mmc) and trigonal Se (space group P3_121).", "Magnetism: no moments survive from a start with parallel spins.", "Band gap (r²SCAN): 2.64 eV, direct, at Γ."]}, "run_times": {"this_calculation": ["ABINIT, r²SCAN single point, 2 runs (12 atoms): 7.0 min (20 k-points, spin-polarised, light settings) and 9.1 min (81 k-points) on 16 vCPUs (AMD EPYC).", "The learned potential PET-OMat, finite-difference Hessian to precondition DFT's relaxation (12 atoms): 13 s on 4 vCPUs (AMD EPYC).", "ABINIT, r²SCAN relaxation (12 atoms, 20 k-points, 5 steps): 31 min on 16 vCPUs (AMD EPYC).", "ABINIT, r²SCAN single point with band energies (12 atoms, 48 k-points, bands at 57 k-points): 16 min on 16 vCPUs (AMD EPYC).", "Together these used 17 vCPU-hours."]}}